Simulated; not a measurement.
{"formula": "CaNi2Ge2", "space_group": "I4/mmm", "property": "plasma frequency and Fermi velocity", "method": {"name": "r²SCAN", "program": "The DFT code and BoltzTraP2 26.3.1", "known_error": "In our tests on 28 metals, its plasma frequencies missed the measured ones by 13% in the median and were mostly too high, most of all in the magnets Fe and FeSn, at 1.7 and 2.6 times the measured."}, "notes": ["BoltzTraP2 interpolated the bands from 556 irreducible k-points. The sums over the Fermi surface are at 300 K, without spin–orbit coupling. The plasma frequency is Drude's, unscreened. All electrons are taken to have one mean free path λ, which isn't calculated. Correlations that make electrons heavier are left out."], "structure": {"cell": {"a": 4.049, "c": 9.97}, "sites": [["Ca", "2a", 0, 0, 0], ["Ni", "4d", 0, 0.5, 0.25], ["Ge", "4e", 0, 0, 0.3681]], "relaxed_in": "r²SCAN", "starting_structure": "a calculated one from the Materials Project"}, "values": {"plasma_frequency_eV": 5.32, "rms_fermi_velocity_1e5_m_per_s": 5.51, "resistivity_times_mean_free_path_1e-16_ohm_m2": 9.82, "lowest_plasma_frequency_eV": 5.3, "highest_plasma_frequency_eV": 5.34, "resistivity_times_mean_free_path_along_best_axis_1e-16_ohm_m2": 9.11, "resistivity_times_mean_free_path_along_worst_axis_1e-16_ohm_m2": 11.6}, "ground_state": {"method": "r²SCAN", "program": "dft", "energy_above_hull_meV_per_atom": 0, "magnetic_order": "none"}, "notes_on_the_results": {"notes": ["The plasma frequency is 5.34 eV in the ab plane and 5.30 along c, with a root mean square of 5.32.", "The resistivity times λ is 9.11 × 10⁻¹⁶ Ω m² in the ab plane and 11.6 along c, with a harmonic mean of 9.82."]}, "run_times": {"this_property": ["r²SCAN single point with band energies, 4 runs (5 atoms, 512 k-points): from 6 s (bands at 89 k-points) to 11 s (bands at 320 k-points) on 4 vCPUs (AMD EPYC), summing to 38 s.", "r²SCAN single point with band energies (5 atoms, 512 k-points, bands at 556 k-points): 8 s on 16 vCPUs (Intel Xeon).", "BoltzTraP2, band interpolation and Boltzmann transport, 3 runs (5 atoms, 4 bands): from 6 s (264 irreducible k-points) to 9 s (556 irreducible k-points) on 4 vCPUs (AMD EPYC), summing to 22 s.", "Together these used 6.1 vCPU-minutes."]}}